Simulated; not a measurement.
{"series": "The residual resistivity of metals with P on sites of the host, about 12 for each 100 of all the crystal's sites", "what_changes": "the host", "about": "These values are gathered from the members' own records, and the series may have further members that aren't given here. A pair of members is compared in the methods that have both. The methods disagree on it if two put it in opposite orders, each by more than any stated margin, and it's otherwise too close to tell if one is within that margin. Signs are counted likewise. A percentage is null where the mean size is within the margin. Agreement between methods doesn't show that they're right.", "quantities": [{"quantity": "the residual resistivity, in µΩ·cm", "methods_and_checks": ["The Kubo–Greenwood formula on plane-wave DFT in VASP, with our own extrapolation from an added scattering rate η to none, in three random supercells of about 200 sites, with their atoms at rest after relaxations by a learned potential and then PBEsol. The cells' scatter leaves a value unsure by several per cent or more, in all the methods alike, so close members' order is unsure. We didn't calculate whether a crystal would hold so much disorder. We compared about 680 of our results with about 3 defects for each 100 sites, in PBEsol, with the dilute limit by another method and program, which they needn't match exactly. In hosts with ample carriers, about 530 defects with no spin gave a median of 0.99 times that limit, with four fifths between 0.78 and 1.22 times, and all between 0.3 and 2.5. Another 70 weak scatterers, whose limit is under 5 µΩ·cm, gave 0.8 to 2.3 times, and 34 that were run with spin 0.2 to 1.9. In semimetals and other hosts with few carriers, 46 gave 0.1 to 3.3 times. That leaves out the cases that we call unresolved and ten whose guests lay in another place, and no larger amount was compared. The functionals share these errors, so their spread is no bound on them. This method narrowly passed its lab check on crystals. r²SCAN (or PBEsol, for three with moments) was off by a factor of 1.32 on average, where our limit for passing is 1.35, against the measured residual resistivities of 21 crystals with 2 to 26% of vacancies or solutes. It gave 0.6 to 1.3 times the measured value, but 3.5 times for one nitride whose perfect crystal is unstable. It put in the right order all ten pairs that differ only in amount, and whose measured values differ by over 20%. None had interstitials or exchanged atoms, and none was of NiAl, TiN, Ru, Mo, Rh or Ir."], "members": [{"member": "Cu (fcc), with 12.0 for each 100 of all its sites", "r²SCAN": 67.2, "PBEsol": 63.3, "LDA": 63.3}, {"member": "Al (fcc), with 12.0 for each 100 of all its sites", "r²SCAN": 29.3, "PBEsol": 26.1, "LDA": 25.8}, {"member": "Co (hcp), with 12.0 for each 100 of all its sites", "note": "Its moments began parallel, and its electrons' spins never flip. Unaligned moments or spin–orbit coupling could raise the value. r²SCAN tends to overestimate metals' moments.", "PBEsol": 75.4, "r²SCAN": 93.9, "LDA": 70.9}, {"member": "Ir (fcc), with 12.0 for each 100 of all its sites", "note": "Spin–orbit coupling, which these values lack, raised the resistivity of a lone defect of their sort by 15% in our other runs. In the relaxation up to 18 of a cell's atoms on sites moved by over 0.6 Å, so many of its defects may have changed their form, and the name says only how they began. A relaxation stopped early, with forces of up to 0.12 eV/Å and pressures of up to 0.2 GPa.", "r²SCAN": 66.7, "PBEsol": 65.0, "LDA": 64.3}, {"member": "Mo (bcc), with 12.0 for each 100 of all its sites", "r²SCAN": 87.6, "PBEsol": 83.4, "LDA": 82.3}, {"member": "Rh (fcc), with 12.0 for each 100 of all its sites", "note": "In the relaxation up to 13 of a cell's atoms on sites moved by over 0.6 Å, so many of its defects may have changed their form, and the name says only how they began.", "r²SCAN": 54.8, "PBEsol": 54.2, "LDA": 54.0}, {"member": "Ru (hcp), with 12.0 for each 100 of all its sites", "r²SCAN": 82.7, "PBEsol": 81.8, "LDA": 80.9}, {"member": "Ta (bcc), with 12.0 for each 100 of all its sites", "note": "In the relaxation up to 21% of a cell's atoms on sites moved by over 0.6 Å, so the lattice has partly rebuilt itself, and the name says only how it began.", "r²SCAN": 95.0, "PBEsol": 90.0, "LDA": 87.9}, {"member": "Ti (hcp), with 12.0 for each 100 of all its sites", "note": "In the relaxation up to 27% of a cell's atoms on sites moved by over 0.6 Å, so the lattice has partly rebuilt itself, and the name says only how it began. A cell changed its shape by 7%, which a film's surroundings might not allow.", "r²SCAN": 184.0, "PBEsol": 163.0, "LDA": 157.0}, {"member": "W (bcc), with 12.0 for each 100 of all its sites", "note": "Spin–orbit coupling, which these values lack, raised the resistivity of a lone defect of their sort by 45% in our other runs.", "r²SCAN": 108.0, "PBEsol": 104.0, "LDA": 101.0}], "agreement": {"margin": 2.0, "all methods": {"on_each_member's_sign": {"agree": 10, "disagree": 0}, "on_each_pair's_order": {"agree": 40, "disagree": 2, "too_close_to_tell": 3}}, "PBEsol against r²SCAN": {"on_each_member's_sign": {"agree": 10, "disagree": 0}, "on_each_pair's_order": {"agree": 40, "disagree": 2, "too_close_to_tell": 3}, "mean_difference": -6.3, "mean_absolute_difference_as_percent_of_the_mean_size": 7.2, "mean_absolute_difference_in_changes_between_members_as_percent_of_their_mean_size": 16.4}, "LDA against r²SCAN": {"on_each_member's_sign": {"agree": 10, "disagree": 0}, "on_each_pair's_order": {"agree": 40, "disagree": 2, "too_close_to_tell": 3}, "mean_difference": -8.18, "mean_absolute_difference_as_percent_of_the_mean_size": 9.4, "mean_absolute_difference_in_changes_between_members_as_percent_of_their_mean_size": 21.1}}}]}